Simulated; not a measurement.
{"subject": "Segregation of B as an interstitial to the coincidence interface of NiAl(110) with Si-terminated 3C-SiC(111)", "series": ["Guests as interstitials at the coincidence interface of NiAl(110) with Si-terminated 3C-SiC(111), in which the guest changes", "B as an interstitial at the interfaces of NiAl (CsCl type), in which the other material or the faces that meet changes"], "method": "Plane-wave PAW r²SCAN, at a cutoff of 480 eV, with no spin–orbit coupling, zero-point energy or entropy. The periodic cell has 232 sites and one guest for every 1.16 nm² of the interface, 8.1 Å from its images. Its size is fixed, and its second interface, whose atoms are held, is 12.2 Å away across the NiAl. The learned potential PET-MAD proposed forms at the interface from 66 starts. r²SCAN relaxed 6 of those forms, mostly the likeliest to be lowest. The perfect crystal, in a cell of 128 sites, was searched likewise. Throughout, the perfect crystal included, the guest is an added atom. It may prefer another sort of site, which isn't compared here. A guest beside a vacancy wasn't tried, and a large one may lie lower there. Nor was it tried on the sites of the SiC or inside that, where it may lie lower. Relaxations ran to 0.015 eV/Å, looser than the program's default, on 3 k-points with a Gaussian smearing of 0.25 eV. Each energy is a single point on 22 k-points, at a smearing of 0.15 eV, with a search for lower electronic states, extrapolated to no smearing. In those the program solves a few k-points and interpolates to the rest, which isn't its default, and the search's trials take a coarser mesh. The other cells' meshes are about as dense. The other methods are such single points on r²SCAN's lowest structures, scaled to their own volume of NiAl: PBEsol (390 eV, lengths × 0.9993) and RPBE (390 eV, lengths × 1.0186). Neighbours are an element's atoms up to 1.25 times as far as its nearest. A segregation energy is a form's energy less that of the guest's lowest form in the perfect crystal, so a negative one means that the interface binds it. Whether the guest would dissolve or precipitate isn't tested.", "known_errors": "In our tests on 6 cases at interfaces, twice the area moved the lowest segregation energy by 0.04 eV on average (8% of the mean size, and at most 0.11 eV), and the change in the work of separation by 0.07 eV on average (8% of the mean size, and at most 0.18 eV). Harder searches on other potentials found a form over 0.05 eV lower, in the bulk or at the interface, in none of 20 random cases, and on the faces in 4 of 20. None of those tests had a compound wire or SiO2. An added guest in a conducting compound has many forms. ", "lab_check": "Too few measurements could be compared to pass or fail our segregation energies at interfaces. Against the only one, a loosely measured enthalpy at Al's interface with Al₂O₃, r²SCAN bound the guest too weakly, by 57% of the measured size.", "clean_interface": {"method": "r²SCAN", "surface_cells_of_wire_and_partner": [10, 14], "angle_between_their_shortest_lattice_vectors_deg": 10.9, "wire_strain_percent": 0, "partner_principal_strains_percent": [1.4, -0.6], "wire_thickness_A": 12.2, "partner_thickness_A": 10.4, "wire_atoms_in_a_full_layer": 20, "wire_atoms_added_at_the_interface": 0, "wires_outer_layers": [{"atoms": 20, "spacing_from_the_partners_first_layer_A": 2.3}], "pairs_across_the_interface": {"Al-C": {"shortest_A": 3.08}, "Al-Si": {"shortest_A": 2.46, "within_2.78_A": {"pairs_per_nm2": 5.2, "mean_A": 2.58}}, "Ni-C": {"shortest_A": 2.21, "within_2.4_A": {"pairs_per_nm2": 0.9, "mean_A": 2.21}}, "Ni-Si": {"shortest_A": 2.33, "within_2.82_A": {"pairs_per_nm2": 11.2, "mean_A": 2.45}}}, "work_of_separation_J_m2": 3.04, "work_of_adhesion_against_a_perfect_face_J_m2": 3.04, "work_of_parting_one_layer_within_the_wire_J_m2": 3.46, "found_by": "learned potentials' searches over translations and the number of the wire's formula units, with the lowest forms relaxed in r²SCAN. The orientation and termination were chosen, and the interface was kept sharp."}, "in_the_perfect_crystal": [{"form": "interstitial", "r²SCAN": {"nearest_site_of_the_clean_cell_A": 1.43, "guest_to_neighbours_A": {"Ni": [1.79, 1.79], "Al": [2.13, 2.13, 2.13, 2.13]}, "guest_Voronoi_volume_A3": 8.1, "largest_move_of_the_host_A": 0.36, "guest_Bader_charge_e": -1.79}}], "at_the_interface": [{"form": "interstitial, 0.2 Å from the plane, towards the SiC", "such_places_per_nm2": 0.86, "r²SCAN": {"nearest_site_of_the_clean_cell_A": 1.69, "guest_to_neighbours_A": {"C": [1.67], "Ni": [2.0, 2.01], "Si": [2.05, 2.16, 2.18], "Al": [2.22]}, "guest_Voronoi_volume_A3": 8.7, "largest_move_of_the_host_A": 0.15, "guest_Bader_charge_e": -0.37, "segregation_energy_eV": -2.93}}, {"form": "interstitial, 0.2 Å from the plane, towards the SiC", "such_places_per_nm2": 0.86, "r²SCAN": {"nearest_site_of_the_clean_cell_A": 1.63, "guest_to_neighbours_A": {"C": [1.64], "Ni": [2.03, 2.03], "Si": [2.09, 2.1, 2.16], "Al": [2.15]}, "guest_Voronoi_volume_A3": 8.8, "largest_move_of_the_host_A": 0.24, "guest_Bader_charge_e": -0.38, "segregation_energy_eV": -2.8}}, {"form": "interstitial, 0.3 Å from the plane, towards the SiC", "such_places_per_nm2": 0.86, "r²SCAN": {"nearest_site_of_the_clean_cell_A": 1.59, "guest_to_neighbours_A": {"C": [1.62], "Ni": [1.97], "Si": [2.04, 2.11, 2.18], "Al": [2.18, 2.31]}, "guest_Voronoi_volume_A3": 9.1, "largest_move_of_the_host_A": 0.19, "guest_Bader_charge_e": -0.65, "segregation_energy_eV": -2.3}}, {"form": "interstitial, 0.2 Å from the plane, towards the SiC", "such_places_per_nm2": 0.86, "r²SCAN": {"nearest_site_of_the_clean_cell_A": 1.57, "guest_to_neighbours_A": {"C": [1.63], "Ni": [2.02, 2.06], "Si": [2.07, 2.1, 2.17], "Al": [2.12]}, "guest_Voronoi_volume_A3": 8.7, "largest_move_of_the_host_A": 0.98, "guest_Bader_charge_e": -0.4, "segregation_energy_eV": -2.14}}, {"form": "interstitial, 0.6 Å from the plane", "such_places_per_nm2": 0.86, "r²SCAN": {"nearest_site_of_the_clean_cell_A": 1.46, "guest_to_neighbours_A": {"Ni": [1.88, 1.9], "Si": [2.09], "Al": [2.16, 2.19, 2.44]}, "guest_Voronoi_volume_A3": 9.5, "largest_move_of_the_host_A": 0.43, "guest_Bader_charge_e": -1.61, "segregation_energy_eV": -2.09}}, {"form": "interstitial, 0.5 Å from the plane", "such_places_per_nm2": 0.86, "r²SCAN": {"nearest_site_of_the_clean_cell_A": 1.61, "guest_to_neighbours_A": {"Ni": [1.89, 1.93], "Al": [2.14, 2.29, 2.55], "Si": [2.3, 2.39, 2.74]}, "guest_Voronoi_volume_A3": 9.5, "largest_move_of_the_host_A": 0.3, "guest_Bader_charge_e": -1.22, "segregation_energy_eV": -2.01}}], "lowest_form": {"segregation_energy_eV": {"r²SCAN": -2.93, "PBEsol": -2.88, "RPBE": -2.5}, "agreement": "The methods agree on the sign. In r²SCAN, PBEsol and RPBE the interface binds the guest. They span 0.43 eV, or 15% of the largest."}, "cohesion": {"method": "The cell is parted between its two materials by 13 Å of vacuum, with a dipole correction, and relaxed. The change in the work of separation is the guest's energy on the faces less that in its lowest form at the interface (Rice and Wang's measure), so a positive one strengthens it and a negative one embrittles it. This is ideal brittle parting, with no plasticity, and it matters only as far as the guest gathers there. r²SCAN relaxed 4 of the potential's forms on the faces. The two materials stay joined at the cell's second interface.", "lab_check": "This sort missed its lab check, of the sign of a guest's effect on adhesion. With the guest in the lowest form that counted on either face, r²SCAN (in some cases r²SCAN+rVV10) had the right sign in 12 of 13 cases where it lowers a measured adhesion, and in 6 of 11 where it raises one (3 of 11 before we found values on oxides' faces unsound, and stopped counting them). With the guest kept on the wire's face those were 9 of 13 and 9 of 11. Most of the measurements are loose, and a bare face can be far more reactive than a real one.", "doubts": ["Some of these results are doubtful; see the notes after them."], "with_the_guest_on_the_face_of_the_wire": {"form": "added, 0.5 Å beyond the outermost plane of the face of NiAl", "r²SCAN": {"guest_to_neighbours_A": {"Ni": [1.85, 1.85], "Al": [2.16, 2.16, 2.46]}, "largest_move_of_the_host_A": 0.36, "guest_Bader_charge_e": -1.27, "change_in_work_function_eV": 0.01, "segregation_energy_eV": -2.37}, "change_in_work_of_separation_eV_per_guest": {"r²SCAN": 0.56, "PBEsol": 0.68, "RPBE": 0.48}, "at_this_coverage": {"r²SCAN": {"J_m2": 0.08, "percent_of_the_clean_work": 2.5}}, "agreement": "The methods agree on the sign. In r²SCAN, PBEsol and RPBE it raises the work of this parting, which may not be the easiest. They span 0.20 eV, or 29% of the largest."}, "with_the_guest_on_the_face_of_the_other_material": {"form": "added, 1.0 Å beyond the outermost plane of the face of SiC", "r²SCAN": {"guest_to_neighbours_A": {"C": [1.81], "Si": [1.98, 1.98, 1.98]}, "largest_move_of_the_host_A": 0.23, "guest_Bader_charge_e": -1.18, "change_in_work_function_eV": 0.03, "segregation_energy_eV": -3.58}, "change_in_work_of_separation_eV_per_guest": {"r²SCAN": -0.66, "PBEsol": -0.79, "RPBE": -0.84}, "at_this_coverage": {"r²SCAN": {"J_m2": -0.09, "percent_of_the_clean_work": -3.0}}, "agreement": "The methods agree on the sign. In r²SCAN, PBEsol and RPBE it lowers the work of this parting, which may not be the easiest. They span 0.18 eV, or 21% of the largest."}, "notes_on_the_results": {"doubts": ["A form on the faces that relaxed about 0.1 eV lower isn't counted, since in it the guest has sunk into the other material, or displaced one of its atoms.", "In r²SCAN, PBEsol and RPBE, on the faces, the cell without the guest is magnetic, and the guest can change its moments."]}}, "structure": {"about": "The lowest form at the interface, relaxed in r²SCAN, in Å, from the guest outwards. The interface is normal to z.", "cell": [[0.0, 8.099, 0.0], [-14.318, 0.0, 0.0], [-0.861, 0.556, 22.527]], "atoms": "B 0.00 0.00 0.00; C 0.01 0.16 1.66; Ni 1.46 0.40 -1.31; Ni -1.47 0.54 -1.25; Si -0.36 -1.68 1.13; Si 1.79 0.74 0.96; Si -1.44 1.30 0.99; Al -0.06 -1.72 -1.40; Al -0.02 2.39 -1.44; Al -0.05 0.29 -3.37; C 1.04 -2.75 1.69; C -2.08 -2.16 1.62; C 3.08 -0.42 1.65; Si 0.02 0.16 3.55; C -0.99 3.04 1.57; C -3.06 0.73 1.69; C 2.07 2.48 1.61; Si 2.72 -2.16 1.03; Al 2.88 -1.74 -1.40; Al -2.97 -1.66 -1.44; Si -3.45 -0.95 0.97; Si 0.73 3.64 0.92; Al 2.94 2.29 -1.41; Ni 1.41 -1.76 -3.33; Ni -1.50 -1.74 -3.37; Al -2.98 2.39 -1.44; Ni 1.32 -3.82 -1.32; Ni -1.64 -3.71 -1.39; Ni 1.44 2.30 -3.38; Ni -1.51 2.36 -3.38; Al 2.87 0.26 -3.37; Al -2.92 0.32 -3.35; C 1.38 -0.98 4.15; Ni -4.33 0.39 -1.13; C -1.68 -0.41 4.15; C 0.36 1.91 4.13; Si -2.05 -2.16 3.52; Si 1.03 -2.74 3.57; Si -2.36 -3.90 0.85; Ni 4.41 0.24 -1.42; Si 3.08 -0.41 3.52; Si -3.06 0.74 3.55; Si -1.01 3.05 3.49; Si 2.06 2.48 3.51; Si 4.75 0.16 0.87; Si -4.43 1.81 0.96; Si 3.79 3.08 0.96; Al -0.04 -3.75 -3.38; C -0.68 -3.31 4.15; C 4.08 -3.30 1.67; C -2.70 2.49 4.13; C 3.43 1.33 4.14; Ni 1.41 0.30 -5.36; Ni -1.49 0.29 -5.38; C -5.14 -1.57 1.58; C -4.06 3.59 1.55; Al -0.02 -1.74 -5.39; C 5.12 1.89 1.60; Ni 4.32 -1.77 -3.39; Al 2.89 -3.78 -3.31; Ni -4.36 -1.75 -3.45; Al -0.05 2.30 -5.38; Al -2.96 -3.74 -3.43; Ni -4.46 -3.68 -1.40; Ni 4.39 -3.89 -1.20; Ni 4.37 2.25 -3.42; Ni -4.38 2.38 -3.46; C 2.40 -3.89 4.17; C -3.75 -2.73 4.10; Al 5.77 -1.79 -1.44; Al -5.80 -1.76 -1.44; C 4.44 -1.56 4.14; Si 1.38 -0.98 6.04; Si -1.69 -0.41 6.04; C -4.76 0.16 4.13; Al 2.84 -1.76 -5.39; Si 0.36 1.92 6.04; Si 4.09 -3.31 3.55; Al 5.80 2.24 -1.43; Si -5.12 -1.57 3.48; C 6.11 -0.99 1.58; Al -2.88 -1.74 -5.44; Al -5.78 2.32 -1.45; Si -5.40 -3.33 0.91; Si -4.07 3.62 3.47; Si 5.76 -2.75 1.03; C -6.13 1.31 1.62; Si 5.12 1.90 3.50; Al 2.88 2.30 -5.38; Si -6.52 -0.39 0.89; Al -2.92 2.31 -5.45; Al -5.70 0.28 -3.39; Al 5.76 0.25 -3.43; Ni 1.43 -3.80 -5.35; Ni -1.47 -3.77 -5.40; C -0.31 -1.56 6.66; Ni 4.29 0.27 -5.40; C 1.73 0.77 6.64; C -1.34 1.35 6.65; Si -0.67 -3.30 6.05; Ni -4.31 0.27 -5.43; Si -2.71 2.50 6.02; Si 3.43 1.34 6.03; Si 6.13 -0.99 3.48; Si -6.13 1.32 3.51; Ni -7.09 0.19 -1.38; Si 6.83 2.46 1.02; Al -0.03 0.26 -7.40; C -3.38 -0.98 6.63; C 2.75 -2.12 6.65; Si -3.74 -2.72 6.00; Si 2.41 -3.88 6.07; Si 4.45 -1.55 6.02; Al 5.76 -3.80 -3.32; C 0.70 3.65 6.71; Si -4.76 0.17 6.02; Al -5.81 -3.77 -3.40; C 6.49 0.75 4.12; C -5.78 3.07 4.10; C 5.47 3.64 4.13; Ni 1.41 -1.74 -7.44; Ni -1.44 -1.77 -7.45; Ni 1.41 2.30 -7.33; Ni 4.30 -3.79 -5.37; Ni -1.47 2.32 -7.42; Al 2.83 0.27 -7.39; Ni -4.34 -3.76 -5.47; Al -2.87 0.27 -7.47; C -2.38 -3.87 6.66; Al 5.70 -1.76 -5.45; Ni 7.12 -3.86 -0.61; Al -5.74 -1.75 -5.48; Ni 7.16 -1.72 -3.50; C 4.80 0.19 6.64; C -4.42 1.93 6.62; C -6.81 -2.14 4.10; Al 5.74 2.30 -5.47; C 3.77 3.06 6.68; C -7.14 -3.88 1.60; Al -5.74 2.30 -5.52; Ni 7.18 2.22 -3.51; Al -0.01 -3.77 -7.40; Si -0.33 -1.54 8.55; Si 1.73 0.76 8.52; Ni 4.26 -1.73 -7.45; Si -1.37 1.37 8.55; Al 2.84 -3.76 -7.40; Ni -4.30 -1.77 -7.48; Si -7.15 -3.88 3.50; Al -2.88 -3.78 -7.47; Ni 4.28 2.29 -7.43; Si -5.78 3.07 6.00; Si 6.50 0.76 6.01; Si 5.47 3.64 6.03; Ni -4.31 2.32 -7.56; Ni 7.17 0.26 -5.46; C -5.44 -3.29 6.61; C 0.03 0.19 9.19; C 5.82 -2.71 6.61; Si 2.79 -2.09 8.55; Si -3.40 -0.98 8.54; C -6.45 -0.39 6.62; Si -6.80 -2.13 5.99; Al 5.72 0.28 -7.46; Si 0.70 3.65 8.64; Al -5.71 0.28 -7.51; Ni 1.43 0.28 -9.41; C -3.06 0.77 9.07; Ni -1.38 0.21 -9.52; Al 0.01 2.27 -9.35; Al 0.02 -1.79 -9.46; C -2.01 -2.13 9.18; C 1.07 -2.67 9.21; C 3.10 -0.36 9.17; Ni 7.13 -3.75 -5.41; Si -4.42 1.93 8.52; Si 4.82 0.17 8.53; C -1.03 3.11 9.24; C 2.08 2.48 9.28; Si -2.39 4.24 8.55; C 6.84 2.50 6.63; Si 3.80 3.07 8.60; Al 2.81 -1.74 -9.45; Al 2.82 2.32 -9.34; Al -2.85 -1.80 -9.47; Al 5.70 -3.77 -7.46; Al -5.77 -3.78 -7.50; Al -2.84 2.25 -9.54; Ni 1.38 -3.80 -9.47; Ni -1.41 -3.85 -9.47; Ni 4.25 0.32 -9.42; Ni 7.14 -1.73 -7.46; Ni -4.25 0.24 -9.58; C 4.15 -3.26 9.09; C -5.08 -1.55 9.12; Si -5.45 -3.27 8.50; Ni 7.15 2.28 -7.55; Si 5.84 -2.68 8.49; Si -6.44 -0.41 8.52; C -4.10 3.69 9.19; C 5.17 1.92 9.22; Ni 0.56 -1.22 10.96; Ni 4.21 -3.73 -9.51; C 6.18 -0.96 9.11; C -6.10 1.36 9.12; Ni -4.33 -3.81 -9.52; Al -0.77 0.71 11.09; Al 5.67 -1.72 -9.45; Al -5.75 -1.76 -9.49; Al 1.99 0.87 11.09; Al 5.67 2.34 -9.50; Al -5.74 2.30 -9.61; Al -0.87 -3.28 10.94; Ni -2.25 -1.41 11.14; Al -3.59 0.69 11.00; Si -7.46 2.49 8.54; Ni 0.57 2.84 11.26; Al 1.91 -3.17 11.06; Ni -2.03 2.77 11.15; Ni 3.35 -1.00 11.13; Ni 7.16 0.29 -9.51; Ni 3.18 2.90 11.18; Al -3.75 -3.33 11.00; Al 4.83 0.95 11.07; Ni -5.13 -1.33 11.13; C -7.14 4.24 9.13; Ni -5.01 2.74 10.95; Al 4.69 -3.12 11.02; Ni 7.08 -3.75 -9.56; Ni 6.21 -1.10 11.13; Al -6.55 0.80 11.01; Ni 6.14 2.93 10.97; Al -6.70 -3.18 11.00"}, "run_times": ["relaxations with the learned potential PET-MAD, which propose the guest's sites, 4 runs (128 to 232 atoms): 198 to 583 s each on 16 vCPUs (AMD EPYC, Intel Xeon).", "r²SCAN relaxation, 18 runs (128 to 233 atoms): 86 to 948 s each on 8 vCPUs (AMD EPYC, Intel Xeon).", "r²SCAN single point, with a search for lower electronic states, in the DFT code, 3 runs (128 to 232 atoms): 30 to 196 s each on one H200.", "r²SCAN single point, with a search for lower electronic states, in the DFT code, 8 runs (129 to 233 atoms): 258 to 1,089 s each on 16 vCPUs (AMD EPYC, Intel Xeon).", "PBEsol stresses of the perfect crystal, for its lattice, in the DFT code (2 atoms): 5 s on 16 vCPUs (AMD EPYC).", "PBEsol single point, with a search for lower electronic states, in the DFT code, 2 runs (129 to 233 atoms): 62 to 224 s each on 16 vCPUs (AMD EPYC, Intel Xeon).", "PBEsol single point, with a search for lower electronic states, in the DFT code, 3 runs (128 to 232 atoms): 18 to 26 s each on one H200.", "RPBE stresses of the perfect crystal, for its lattice, in the DFT code (2 atoms): 7 s on 16 vCPUs (AMD EPYC).", "RPBE single point, with a search for lower electronic states, in the DFT code, 2 runs (129 to 233 atoms): 122 to 364 s each on 16 vCPUs (Intel Xeon).", "RPBE single point, with a search for lower electronic states, in the DFT code, 3 runs (128 to 232 atoms): 18 to 26 s each on one H200.", "r²SCAN relaxation, 2 runs (232 atoms): 18 to 28 s each on one H200.", "r²SCAN relaxation, 4 runs (233 atoms): 491 to 805 s each on 16 vCPUs (AMD EPYC, Intel Xeon).", "r²SCAN relaxation, 3 runs (232 to 233 atoms): 20 to 24 s each on one H100.", "r²SCAN single point, with a search for lower electronic states, in the DFT code, 4 runs (233 atoms): 138 to 187 s each on one H100.", "PBEsol single point, with a search for lower electronic states, in the DFT code, 2 runs (233 atoms): 26 to 88 s each on one H100.", "RPBE single point, with a search for lower electronic states, in the DFT code, 2 runs (233 atoms): 27 to 82 s each on one H100."]}